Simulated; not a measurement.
{"formula": "BaPdSi3", "space_group": "I4mm", "property": "Bader charges", "method": {"name": "r²SCAN, with Bader's analysis of the density", "program": "our DFT code", "known_error": "In our tests on over 100 crystals, our DFT code's and VASP's mean charges of an element differed by 0.01 e in the median, and by about 0.3 e at most, in perchlorates, where our DFT code's match a calculation with all the electrons."}, "notes": ["Sites are numbered by element in the order of the structure's list, and are given only where an element's atoms differ by 0.05 e or more.", "A Bader charge is not an oxidation state: in a salt it's usually smaller, and in an alloy it also counts how the atoms share the space.", "Our own script averages the atoms' charges, and gives any maximum of the density on a bond between two like atoms of a non-metal or metalloid to those atoms.", "Electrons between the atoms, as in an electride, count as an atom's unless the density has a maximum there."], "values": {"mean_charges_e": {"Ba": 1.23, "Pd": -0.94, "Si": -0.1}, "charges_of_unlike_sites_e": {"Si1": -0.37, "Si2": 0.04}, "mean_basin_volumes_Å3": {"Ba": 23.4, "Pd": 21.4, "Si": 18.3}}, "structure": {"cell": {"a": 4.408, "c": 10.272}, "sites": [["Ba", "2a", 0, 0, 0], ["Pd", "2a", 0, 0, 0.3532], ["Si", "2a", 0, 0, 0.6144], ["Si", "4b", 0, 0.5, 0.2455]], "relaxed_in": "r²SCAN", "starting_structure": "a calculated one from the Materials Project"}, "ground_state": {"method": "r²SCAN", "program": "our DFT code", "energy_above_hull_meV_per_atom": 28, "magnetic_order": "none"}, "run_times": {"this_property": ["Our DFT code, r²SCAN single point with Bader charges (5 atoms, 864 k-points): 12 s on 4 vCPUs (AMD EPYC)."]}}